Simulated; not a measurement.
{"title": "A matched pair for the selective deposition of Ru: Ru(tmm)(CO)₃, with BuNH₂ as the inhibitor, on Ru(0001) and on SiOCH", "precursor": "Ru(tmm)(CO)₃ [tricarbonyl(trimethylenemethane)ruthenium]", "inhibitor": "BuNH₂ [butylamine]", "co-reactant": "H₂ [hydrogen]", "series": ["Selective deposition: Ru(tmm)(CO)₃ [tricarbonyl(trimethylenemethane)ruthenium], after each inhibitor, on two surfaces. The first is bare Ru(0001), and the second is methylated amorphous SiO₂ (a model of SiOCH), with 2.8 Si–CH₃ and 1.4 OH per nm²"], "method": "Plane-wave PAW DFT, on periodic slabs. Learned potentials quenched any glass and proposed the poses and paths, and r²SCAN+rVV10 refined the lowest, so it gives the structures, bond lengths and charges. The other functionals' energies are single points on those structures, with hybrids only where the slab has a gap. A lower pose or path may exist, and only a few sorts of first reaction were searched. On a layer those were up to three sorts at what is left of the surface, and one attack on the inhibitor.", "known_errors": "Such calculations failed our test of whether they predict a measured selectivity. A kinetic rule, which we fixed beforehand, turned their energies into a call of growth on one surface, on the other, or with no selectivity. It was right for 22 of 50 published cases (44%), where always saying “no selectivity” is right for 25. Of the 25 selective cases it got 6 and had 3 backwards, and it called 9 of the other 25 selective. Where all the functionals agreed it was right for 19 of 38. On 24 further cases it got 11, as does that same guess. This tests the slabs, the energies and that rule together, and says nothing of any one energy's accuracy. The simpler comparisons of rates that are given here weren't tested themselves, and neither they nor the methods' agreement should be read as a forecast of whether or where a film grows. Each surface is one small, ideal patch, which is taken to stay as it is. A rate is that of the most reactive site that was found, however scarce, so a face with few such sites can seem as reactive as one with many. Steps, grain boundaries, dirt, later reactions, the precursor's decomposition in the gas and the growth of nuclei are left out, so a ratio of first steps' rates isn't a film's selectivity. This method's transition states missed our check against measurements: r²SCAN+rVV10 put 18 of 19, mostly of small molecules on silicon and metals, lower against the gas than experiments do, and was off by 0.38 eV on average (76% of their mean size, or 3.7 decades in a rate at 250 °C), and rev-vdW-DF2 by 0.30 eV (59%). A second check judged r²SCAN+rVV10's mean errors by pass marks that we fixed beforehand. Its measurements are mostly of small molecules, and its desorptions mostly of weakly bound ones, near 200 K. The 55 free-energy barriers to desorption from metals were 22% off, mostly too high, which passes, but is no better than guessing one value for all (rev-vdW-DF2 was 30% off, mostly too low, and misses). Without Au and Ag r²SCAN+rVV10's error is 32%, which would miss. The 31 on bare oxides and graphite were 18% off, which passes (rev-vdW-DF2 was 29% off, and misses). The 20 prefactors of desorption were 1.5 decades off, mostly too high, which only just passes, but is no better than guessing one value for all. The 16 free-energy barriers to a first reaction on metals were 26% off, mostly too low, which misses (rev-vdW-DF2 was 26% off, mostly too low, and misses). The 14 free-energy barriers to a layer's decomposition on metals were 51% off, mostly too high, which misses, and is no better than guessing one value for all (rev-vdW-DF2 was 50% off, and misses). The worst was four times too high, in a perfect layer that left its fragments no free site, and 3 more layers gave no value. The 10 chances that a precursor reacts at a collision were 4.2 decades off, too high in 8, which misses, and is no better than guessing one value for all (rev-vdW-DF2 was 4.0 decades off, too high in 8, and misses). About half of those references are our estimates from the dose that saturates a face, whereas the calculation is for its best site. The 12 chances that H₂ or CH₄ reacts at a collision with a metal were 1.6 decades off, too high in 12, which passes (rev-vdW-DF2 was 1.0 decades off, too high in 10, and passes). The 43 full layers' densities were 27% off, which misses. On metals the outcome was right for 42 of 43 molecules that react on heating, and 18 of 27 that leave whole, which misses. Another 5 of its slowest cases hadn't ended. No rate was checked for a precursor of Mo, Ru or Hf, on a native oxide, or for any precursor on a layer. The SiOCH slab may not be in its lowest form. ", "definitions": "Energies are electronic ones, in eV, with no zero-point term. A binding energy, a top and a reaction energy count from the surface and the molecule apart, and are negative where they lie lower. A reaction's top is its highest saddle, or what stands in for one, and its products may lie higher still. Its barrier is that top above the whole molecule's bound state, as it's given. No barrier was searched between that state and the gas or a path's start, so the desorption barrier is taken as the binding's size. A reaction's values are those of the site where its path was followed, and its product may lie lower at another. A table of the fastest reaction's rates takes each method's own fastest at each temperature. But on a layer each reaction's way in from the gas was followed too, and gives the top where it's the harder step. A layer's loss counts from the intact layer, with any co-reactant apart. It's that of one of the better-held molecules, so a weaker one may go sooner, and the last ones later. A method that has no value for it is given r²SCAN+rVV10's in the fates. Those and the uptakes are a freshly dosed layer's, before any co-reactant. A star marks what is bound to the surface, and ·H a molecule or ligand that has taken up a hydrogen.", "rates": {"about": "Rates are by transition-state theory, from each named method's energies on r²SCAN+rVV10's structures, with a value for each temperature. The spread is the range of the methods' logarithms. rev-vdW-DF2 and optB88-vdW are close kin, so their agreement shows little. Gases are ideal, with their translation, rigid rotation, symmetry number and spin. Calculated vibrations are r²SCAN+rVV10's harmonic ones, of the whole molecule and of the surface's light atoms that it engages. A small imaginary one counts as real, and any under 50 cm⁻¹ is raised to that. Estimated vibrations come from a rule of ours, which turns a gas's rigid motions into soft vibrations and is fitted to calculated ones, so their prefactors are only typical ones. On 919 calculated states, most of them outside that fit, it misses the free energy's thermal part by 12% on average (about 13-fold in a rate at 280 °C), and by far more with bulky ligands, so it's shifted to match a like calculated state where there is one. For a bulky precursor that is bonded or reacting on an insulator's layer, that shift instead comes from fits of ours to how tightly its structure is held, made on about 4,000 calculated states. With each face left out in turn, they miss those states' thermal part by 5% on average (about threefold in a rate at 250 °C). They're less sure in the most crowded states, and at a top that is no saddle. On a conductor's layer the same fits are used, and are less sure, since they were made on insulators. They're corrected there by half of their mean miss on the clean face, for that precursor or else for others. Every site is taken to cover 0.2 nm², to match the calculated one, to ignore its neighbours and to trap each molecule that strikes it while it's empty. Desorption follows from that by detailed balance. “At once” marks a constant over kT/h, about 10¹³ s⁻¹, where this theory fails and no spread is given. A reaction's rate is how fast an unreacted site is converted for good, if that were its only reaction. A product can fall back until its by-product leaves, or until a further step uses it up, which is assumed to take a second. Only the time that a site spends unreacted is counted, unless a reaction's note says otherwise, so a rate can exceed that step's. A layer's group that leaves as a molecule counts as lost only once it's in the gas. An H atom that splits off an arriving molecule on a metal is assumed not to return. The rate includes the wait for a molecule, so it can't exceed the collisions, and methods that all reach that limit may still differ on the barrier. Tunnelling, other conformers and a weakly bound molecule's free gliding are left out, so the spread isn't the whole error. These are single steps on an ideal face, and not rates of growth.", "celsius": [150, 250, 350], "pressures_Pa": {"precursor": 10, "inhibitor": 100, "co-reactant": 100}}, "surfaces": {"Ru(0001)": {"is": "bare Ru(0001)", "work_function_eV": {"r²SCAN+rVV10": 5.15}}, "SiOCH": {"is": "methylated amorphous SiO₂ (a model of SiOCH), with 2.8 Si–CH₃ and 1.4 OH per nm²", "note": "This is one patch of 1.5 nm² of one glass, whose sites differ from each other and from other patches'. It has strained small rings, and hollows about 5 Å deep. Its methyls are all on top, where a real low-k film also has them inside, and often pores.", "slab's_band_edges_from_the_vacuum_eV": {"r²SCAN+rVV10": {"highest_filled": -7.73, "lowest_empty": -1.43}, "HSE06-D3(BJ)": {"highest_filled": -8.57, "lowest_empty": -1.24}}}}, "precursor_on_the_clean_surfaces": {"Ru(0001)": {"cell": "1.01 nm², 64 atoms before the gas, 3×3 k-points and 540 eV", "doubts": ["Some of these results are doubtful; see the notes after them."], "whole_molecule": {"held_by": "10 bonds between its C and the face's Ru, 3 bonds between its Ru and the face's Ru and 1 bond between its O and the face's Ru", "shortest_distances_Å": {"its C to the face's Ru": 2.0, "its Ru to the face's Ru": 2.66, "its O to the face's Ru": 2.19}, "its_most_stretched_bond": "Ru–C, by 61%", "bader_charge_of_the_bound_molecule_e": -1.39, "binding_energy_eV": {"r²SCAN+rVV10": -4.17, "rev-vdW-DF2": -3.54, "optB88-vdW": -3.2, "spread": "0.97 eV (23%)"}, "vibrations": "calculated", "desorption": {"log10_prefactor_per_second_at_250_C": 18.9, "log10_rate_constant_per_second": {"r²SCAN+rVV10": [-32.3, -22.5, -15.8], "rev-vdW-DF2": [-24.7, -16.3, -10.7], "optB88-vdW": [-20.7, -13.1, -8.0], "spread": [11.6, 9.4, 7.8]}}}, "fastest_reaction_by_r²SCAN+rVV10_at_250_C": {"equation": "Ru(tmm)(CO)₃ → C₇H₅O₃Ru* + H*, by C–H scission", "doubts": ["Its top is the highest structure on the lowest way through all that DFT's search calculated, and may be no true saddle.", "Some of these results are doubtful; see the notes after them."], "sort": "scission of one of its C–H bonds", "lengths_at_its_top_Å": {"C–H, parting": 1.57}, "bader_charge_of_the_gas's_atoms_at_its_end_e": -1.74, "barrier_eV": {"r²SCAN+rVV10": 0.26, "rev-vdW-DF2": 0.26, "optB88-vdW": 0.31, "spread": "0.05 eV (19%)"}, "top_eV": {"r²SCAN+rVV10": -3.91, "rev-vdW-DF2": -3.27, "optB88-vdW": -2.89, "spread": "1.02 eV (26%)"}, "reaction_energy_eV": {"r²SCAN+rVV10": -4.55, "rev-vdW-DF2": -3.88, "optB88-vdW": -3.49, "spread": "1.06 eV (23%)"}, "vibrations": "calculated", "log10_prefactor_per_second_at_250_C": 13.1, "notes_on_the_results": {"doubts": ["An approximate top stands in for its transition state, so its rate is rough."]}}, "log10_rate_of_the_fastest_reaction_per_site_per_second": {"r²SCAN+rVV10": [4.2, 4.2, 4.1], "rev-vdW-DF2": [4.2, 4.2, 4.1], "optB88-vdW": [4.2, 4.2, 4.1], "spread": [0.0, 0.0, 0.0]}, "other_reactions": [{"equation": "Ru(tmm)(CO)₃ → Ru(tmm)(CO)₂* + CO*", "doubts": ["Some of these results are doubtful; see the notes after them."], "r²SCAN+rVV10": {"reaction_energy_eV": -4.26}, "notes_on_the_results": {"doubts": ["At 250 °C its product mostly falls back.", "Its top has no imaginary vibration among the atoms that were moved, so it's very flat, or needs more of the face to move.", "Its reaction energy is that of a lower form of the product, to which no way was calculated."]}}], "notes_on_the_results": {"doubts": ["The bound molecule has a bond far longer than in the gas (Ru–C, by 61%), so it's only loosely called whole. Its binding, and the barriers that count from it, are those of a molecule that has already opened or partly come apart."]}}, "SiOCH": {"cell": "1.45 nm², 109 atoms before the gas, 1×1 k-points and 540 eV", "whole_molecule": {"held_by": "1 hydrogen bond between its O and the face's H", "shortest_distances_Å": {"its O to the face's H": 2.1}, "bader_charge_of_the_bound_molecule_e": 0.0, "binding_energy_eV": {"r²SCAN+rVV10": -0.62, "rev-vdW-DF2": -0.55, "optB88-vdW": -0.78, "HSE06-D3(BJ)": -0.7, "ωB97M-V": -0.64, "spread": "0.23 eV (37%)"}, "vibrations": "calculated", "desorption": {"log10_prefactor_per_second_at_250_C": 17.4, "log10_rate_constant_per_second": {"r²SCAN+rVV10": [11.4, 12.6, "at once"], "rev-vdW-DF2": [12.3, "at once", "at once"], "optB88-vdW": [9.5, 11.0, 12.0], "HSE06-D3(BJ)": [10.5, 11.8, 12.7], "ωB97M-V": [11.2, 12.4, "at once"], "spread": [2.8, null, null]}}}, "fastest_reaction_by_r²SCAN+rVV10_at_250_C": {"equation": "O–H* + Ru(tmm)(CO)₃ → O–Ru(CO)₃(tmm·H)*", "doubts": ["Some of these results are doubtful; see the notes after them."], "sort": "addition of the face's O–H to its tmm ligand and its Ru", "lengths_at_its_top_Å": {"O–H, parting": 0.99, "H–C, forming": 1.87, "Ru–O, forming": 2.7}, "bader_charge_of_the_gas's_atoms_at_its_end_e": 0.73, "barrier_eV": {"r²SCAN+rVV10": 1.07, "rev-vdW-DF2": 1.01, "optB88-vdW": 1.0, "HSE06-D3(BJ)": 1.14, "ωB97M-V": 1.27, "spread": "0.27 eV (25%)"}, "top_eV": {"r²SCAN+rVV10": 0.46, "rev-vdW-DF2": 0.47, "optB88-vdW": 0.22, "HSE06-D3(BJ)": 0.44, "ωB97M-V": 0.63, "spread": "0.41 eV (89%)"}, "reaction_energy_eV": {"r²SCAN+rVV10": -0.94, "rev-vdW-DF2": -0.77, "optB88-vdW": -1.09, "HSE06-D3(BJ)": -0.95, "ωB97M-V": -1.05, "spread": "0.32 eV (34%)"}, "vibrations": "calculated", "log10_prefactor_per_second_at_250_C": 13.0, "notes_on_the_results": {"doubts": ["By r²SCAN+rVV10 at 250 °C its product mostly falls back, so its rate rests on the assumed further step, and would be higher if that is quicker.", "Its saddle is very loose, or another motion's.", "Its reaction energy is that of a lower form of the product, to which no way was calculated."]}}, "log10_rate_of_the_fastest_reaction_per_site_per_second": {"r²SCAN+rVV10": [-6.7, -6.1, -7.2], "rev-vdW-DF2": [-6.9, -7.6, -8.6], "optB88-vdW": [-4.0, -4.6, -6.1], "HSE06-D3(BJ)": [-6.5, -6.0, -7.2], "ωB97M-V": [-8.8, -7.3, -6.6], "spread": [4.8, 3.0, 2.5]}, "other_reactions": [{"equation": "Ru(tmm)(CO)₃ → Ru(tmm)(CO)₂* + CO", "r²SCAN+rVV10": {"reaction_energy_with_the_by_product_in_the_gas_eV": 1.17}}]}}, "inhibitor_on_the_clean_surfaces": {"Ru(0001)": {"cell": "1.01 nm², 64 atoms before the gas, 3×3 k-points and 510 eV", "whole_molecule": {"held_by": "1 bond between its N and the face's Ru", "shortest_distances_Å": {"its N to the face's Ru": 2.21}, "bader_charge_of_the_bound_molecule_e": 0.09, "binding_energy_eV": {"r²SCAN+rVV10": -1.85, "rev-vdW-DF2": -1.6, "optB88-vdW": -1.65, "spread": "0.25 eV (14%)"}, "vibrations": "calculated", "desorption": {"log10_prefactor_per_second_at_250_C": 18.1, "log10_rate_constant_per_second": {"r²SCAN+rVV10": [-3.1, 1.0, 3.7], "rev-vdW-DF2": [-0.2, 3.3, 5.7], "optB88-vdW": [-0.7, 2.9, 5.3], "spread": [2.9, 2.3, 2.0]}}}, "fastest_reaction_by_r²SCAN+rVV10_at_250_C": {"equation": "BuNH₂ → C₄H₁₀N* + H*, by C–H scission", "doubts": ["Some of these results are doubtful; see the notes after them."], "sort": "scission of one of its C–H bonds", "lengths_at_its_top_Å": {"C–H, parting": 1.55}, "bader_charge_of_the_gas's_atoms_at_its_end_e": -0.46, "barrier_eV": {"r²SCAN+rVV10": 0.59, "rev-vdW-DF2": 0.6, "optB88-vdW": 0.72, "spread": "0.13 eV (22%)"}, "vibrations": "calculated", "log10_prefactor_per_second_at_250_C": 12.8, "notes_on_the_results": {"doubts": ["By r²SCAN+rVV10 at 250 °C its H could return within a second, so its rate holds only if that H is carried off."]}}, "log10_rate_of_the_fastest_reaction_per_site_per_second": {"r²SCAN+rVV10": [5.5, 5.4, 5.4], "rev-vdW-DF2": [5.5, 5.4, 5.4], "optB88-vdW": [5.3, 5.4, 5.4], "spread": [0.2, 0.0, 0.0]}, "other_reactions": [{"equation": "BuNH₂ → C₄H₁₀N* + H*, by N–H scission"}]}, "SiOCH": {"cell": "1.45 nm², 109 atoms before the gas, 1×1 k-points and 540 eV", "whole_molecule": {"held_by": "1 hydrogen bond between its N and the face's H and 1 hydrogen bond between its H and the face's O", "shortest_distances_Å": {"its N to the face's H": 1.64, "its H to the face's O": 2.2}, "bader_charge_of_the_bound_molecule_e": 0.09, "binding_energy_eV": {"r²SCAN+rVV10": -1.05, "rev-vdW-DF2": -1.03, "optB88-vdW": -1.24, "HSE06-D3(BJ)": -1.12, "ωB97M-V": -1.04, "spread": "0.21 eV (20%)"}, "vibrations": "calculated", "desorption": {"log10_prefactor_per_second_at_250_C": 17.9, "log10_rate_constant_per_second": {"r²SCAN+rVV10": [6.6, 8.8, 10.3], "rev-vdW-DF2": [6.8, 8.9, 10.4], "optB88-vdW": [4.3, 6.9, 8.7], "HSE06-D3(BJ)": [5.7, 8.1, 9.6], "ωB97M-V": [6.7, 8.9, 10.3], "spread": [2.5, 2.0, 1.7]}}}, "fastest_reaction_by_r²SCAN+rVV10_at_250_C": {"equation": "OH* + BuNH₂ → C₄H₁₀N* + H₂O", "sort": "condensation of its N–H with the face's O–H group", "lengths_at_its_top_Å": {"N–H, parting": 1.32, "Si–O, parting": 1.98, "H–O, forming": 1.19, "Si–N, forming": 1.83}, "barrier_eV": {"r²SCAN+rVV10": 1.54, "rev-vdW-DF2": 1.52, "optB88-vdW": 1.56, "HSE06-D3(BJ)": 1.61, "ωB97M-V": 1.57, "spread": "0.09 eV (6%)"}, "desorption_barrier_of_the_by_product_eV": {"rev-vdW-DF2": 0.4, "optB88-vdW": 0.44, "HSE06-D3(BJ)": 0.41, "ωB97M-V": 0.39}, "vibrations": "calculated", "log10_prefactor_per_second_at_250_C": 12.5}, "log10_rate_of_the_fastest_reaction_per_site_per_second": {"r²SCAN+rVV10": [-6.1, -5.0, -4.2], "rev-vdW-DF2": [-6.0, -4.9, -4.2], "optB88-vdW": [-5.2, -3.3, -2.8], "HSE06-D3(BJ)": [-6.2, -4.9, -4.2], "ωB97M-V": [-6.6, -5.4, -4.5], "spread": [1.4, 2.1, 1.7]}, "other_reactions": [{"equation": "BuNH₂ → C₄H₁₀N* + H*, by N–H scission, opening one of the face's Si–O bonds", "notes_on_the_results": {"doubts": ["At 250 °C its product mostly falls back.", "A path with a saddle 0.22 eV lower was passed over, for its poorer product or its other stages."]}}]}}, "inhibitor_layers": {"Ru(0001)": {"form": "a layer of C₄H₁₀N from BuNH₂, held by C–Ru and N–Ru bonds (BuNH₂ → C₄H₁₀N* + ½ H₂)", "molecules_in_the_cell": 4, "molecules_per_nm2": 2.5, "height_Å": 4.2, "bonds_to_the_face": {"C–Ru": {"for_each_molecule": 1.0, "mean_Å": 2.17}, "N–Ru": {"for_each_molecule": 1.0, "mean_Å": 2.19}}, "share_of_the_face_hidden_from_above": 0.8, "widest_opening_from_above_Å": 2.3, "widest_opening_with_one_missing_Å": 4.7, "energy_of_adding_the_first_eV": {"r²SCAN+rVV10": -1.46, "rev-vdW-DF2": -1.25, "optB88-vdW": -1.18, "spread": "0.28 eV (19%)"}, "loss_by_heat": {"equation": "C₄H₁₀N* → C₄H₉N + H*", "doubts": ["Some of these results are doubtful; see the notes after them."], "top_eV": {"r²SCAN+rVV10": 0.69, "rev-vdW-DF2": 0.67, "optB88-vdW": 0.84, "spread": "0.17 eV (25%)"}, "note": "In r²SCAN+rVV10 its top is crossed far faster than this, and the rate is set by the escape of what leaves.", "reaction_energy_with_the_by_product_adsorbed_eV": {"r²SCAN+rVV10": -0.05, "rev-vdW-DF2": -0.06, "optB88-vdW": 0.08, "spread": "0.14 eV"}, "reaction_energy_with_the_by_product_in_the_gas_eV": {"r²SCAN+rVV10": 1.7, "rev-vdW-DF2": 1.5, "optB88-vdW": 1.64, "spread": "0.20 eV (12%)"}, "vibrations": "calculated", "log10_rate_per_molecule_per_second": {"r²SCAN+rVV10": [-1.1, 2.8, 5.4], "rev-vdW-DF2": [1.2, 4.7, 7.0], "optB88-vdW": [1.1, 4.6, 6.8], "spread": [2.3, 1.9, 1.6]}, "notes_on_the_results": {"doubts": ["The layer is crowded, in that its weakest molecule gains 0.6 eV less than a lone one in r²SCAN+rVV10. Any one molecule's loss can relieve that, so a fast loss may only thin the layer.", "Its molecules also rest on the face by a fully bonded N, O or S. Scissions at that atom weren't searched, so the layer may go far sooner than this."]}}, "loss_by_H₂": {"equation": "C₄H₁₀N* + H₂ → BuNH₂ + H*", "doubts": ["Some of these results are doubtful; see the notes after them."], "reaction_energy_with_the_by_product_in_the_gas_eV": {"r²SCAN+rVV10": 0.3, "rev-vdW-DF2": 0.24, "optB88-vdW": 0.37, "spread": "0.13 eV (43%)"}, "vibrations": "calculated", "notes_on_the_results": {"doubts": ["This is of H₂'s binding. No bound state of the whole molecule was found.", "The layer is crowded, in that its weakest molecule gains 0.6 eV less than a lone one in r²SCAN+rVV10. Any one molecule's loss can relieve that, so a fast loss may only thin the layer."]}}}, "SiOCH": {"form": "a layer of C₄H₁₀N from BuNH₂, held by N–Si bonds, in place of some of the face's OH (BuNH₂ + OH* → C₄H₁₀N* + H₂O)", "doubts": ["Some of these results are doubtful; see the notes after them."], "molecules_in_the_cell": 1, "molecules_per_nm2": 0.7, "height_Å": 0.9, "bonds_to_the_face": {"N–Si": {"for_each_molecule": 1.0, "mean_Å": 1.68}}, "share_of_the_face_hidden_from_above": 0.22, "widest_opening_from_above_Å": 9.0, "face's_protons_left_in_the_cell": {"O–H": 1}, "energy_of_adding_the_first_eV": {"r²SCAN+rVV10": 0.1, "rev-vdW-DF2": 0.07, "optB88-vdW": -0.1, "HSE06-D3(BJ)": -0.03, "ωB97M-V": -0.01, "spread": "0.20 eV (200%)"}, "notes_on_the_results": {"doubts": ["By r²SCAN+rVV10 this form wouldn't be taken up in 100 s at 100 Pa and then stay for a second, between 100 and 300 °C, so the layer may not form.", "The layer that we call full hides 22% of the face, not counting the face's own groups, and has an opening 9.0 Å wide. Molecules in another form might fill that."]}}}, "precursor_on_a_full_layer": {"Ru(0001)": {"note": "These take the layer as given, though r²SCAN+rVV10 doesn't show it to stay at 250 or 350 °C.", "cell": "1.57 nm², with 160 atoms in the slab and its layer, 2×2 k-points and a cutoff of 540 eV", "not_searched": ["No attack on the inhibitor was searched, since none of the usual sorts suits it and this precursor."], "whole_molecule": {"held_by": "no bond or hydrogen bond, going by distances", "shortest_distances_Å": {"its H to an inhibitor's H": 2.08}, "height_of_its_Ru_above_the_undisturbed_layer's_highest_heavy_atom_Å": 1.7, "bader_charge_of_the_bound_molecule_e": -0.04, "binding_energy_eV": {"r²SCAN+rVV10": -0.63, "rev-vdW-DF2": -0.53, "optB88-vdW": -0.81, "spread": "0.28 eV (44%)"}, "vibrations": "estimated", "desorption": {"log10_prefactor_per_second_at_250_C": 17.6, "log10_rate_constant_per_second": {"r²SCAN+rVV10": [11.4, 12.6, "at once"], "rev-vdW-DF2": [12.6, "at once", "at once"], "optB88-vdW": [9.3, 10.9, 11.9], "spread": [3.3, null, null]}}}, "fastest_reaction_by_r²SCAN+rVV10_at_250_C": {"equation": "Ru(tmm)(CO)₃ → C₇H₅O₃Ru* + H*, by C–H scission", "doubts": ["Some of these results are doubtful; see the notes after them."], "sort": "scission of one of its C–H bonds", "lengths_at_its_top_Å": {"C–H, parting": 1.57}, "barrier_eV": {"r²SCAN+rVV10": 0.33, "rev-vdW-DF2": 0.53, "optB88-vdW": 0.73, "spread": "0.40 eV (121%)"}, "reaction_energy_eV": {"r²SCAN+rVV10": -0.72, "rev-vdW-DF2": -0.39, "optB88-vdW": -0.46, "spread": "0.33 eV (46%)"}, "vibrations": "estimated", "log10_prefactor_per_second_at_250_C": 11.9, "notes_on_the_results": {"doubts": ["By r²SCAN+rVV10 at 250 °C its H could return within a second, so its rate holds only if that H is carried off.", "The search moved inhibitors by up to 2.3 Å across the face, and the energies include that. No barrier to those moves was calculated, so the layer may block more than this shows."]}}, "log10_rate_of_the_fastest_reaction_per_site_per_second": {"r²SCAN+rVV10": [3.4, 2.4, 1.8], "rev-vdW-DF2": [0.0, -0.4, -0.6], "optB88-vdW": [0.8, 0.3, 0.0], "spread": [3.4, 2.8, 2.4]}, "notes_on_the_results": {"doubts": ["The whole precursor binds more strongly once it has entered between the inhibitors, which is listed as a reaction."]}}, "SiOCH": "It wasn't calculated, since this layer isn't shown to stay at any of these temperatures, by any of the methods."}, "precursor_on_a_layer_with_one_molecule_missing": {"Ru(0001)": {"note": "These take the layer as given, though r²SCAN+rVV10 doesn't show it to stay at 250 or 350 °C.", "cell": "1.57 nm², with 145 atoms in the slab and its layer, 2×2 k-points and a cutoff of 540 eV", "not_searched": ["No further reaction was searched, since in the learned potential the precursor reacts freely with the face itself."], "whole_molecule": {"held_by": "bonding of its C to the face's Ru, bonding of its Ru to the face's Ru, bonding of its O to the face's Ru and hydrogen bonding of its O to an inhibitor's H", "shortest_distances_Å": {"its Ru to the face's Ru": 2.6, "its C to the face's Ru": 1.99}, "height_of_its_Ru_above_the_undisturbed_layer's_highest_heavy_atom_Å": -2.0, "bader_charge_of_the_bound_molecule_e": -1.67, "binding_energy_eV": {"r²SCAN+rVV10": -3.99, "rev-vdW-DF2": -3.39, "optB88-vdW": -3.25, "spread": "0.74 eV (19%)"}, "vibrations": "estimated", "desorption": {"log10_prefactor_per_second_at_250_C": 19.5, "log10_rate_constant_per_second": {"r²SCAN+rVV10": [-27.7, -18.7, -12.5], "rev-vdW-DF2": [-20.5, -12.9, -7.7], "optB88-vdW": [-18.9, -11.5, -6.6], "spread": [8.8, 7.2, 5.9]}}}, "fastest_reaction_by_r²SCAN+rVV10_at_250_C": {"equation": "Ru(tmm)(CO)₃ → Ru(tmm)(CO)₂* + CO*", "doubts": ["Some of these results are doubtful; see the notes after them."], "sort": "scission of its Ru–CO bond", "lengths_at_its_top_Å": {"Ru–C, parting": 2.9}, "barrier_eV": {"r²SCAN+rVV10": 0.11, "rev-vdW-DF2": 0.12, "optB88-vdW": 0.07, "spread": "0.05 eV (45%)"}, "top_eV": {"r²SCAN+rVV10": -3.88, "rev-vdW-DF2": -3.27, "optB88-vdW": -3.18, "spread": "0.70 eV (18%)"}, "reaction_energy_eV": {"r²SCAN+rVV10": -4.12, "rev-vdW-DF2": -3.56, "optB88-vdW": -3.45, "spread": "0.67 eV (16%)"}, "vibrations": "estimated", "log10_prefactor_per_second_at_250_C": 13.2, "notes_on_the_results": {"doubts": ["By r²SCAN+rVV10 at 250 °C its product mostly falls back, so its rate rests on the assumed further step, and would be higher if that is quicker, as when its parts move apart on the metal or one of them desorbs."]}}, "log10_rate_of_the_fastest_reaction_per_site_per_second": {"r²SCAN+rVV10": [2.0, 1.7, 1.5], "rev-vdW-DF2": [2.4, 2.1, 1.8], "optB88-vdW": [2.7, 2.3, 2.0], "spread": [0.7, 0.6, 0.5]}, "other_reactions": [{"equation": "Ru(tmm)(CO)₃ → its products* (Ru–C parted)", "doubts": ["Some of these results are doubtful; see the notes after them."], "r²SCAN+rVV10": {"reaction_energy_eV": -3.86}, "notes_on_the_results": {"doubts": ["No barrier was found.", "At 250 °C its product mostly falls back.", "That nothing hinders its way from the gas is the learned potential's finding alone.", "The search moved inhibitors by up to 1.6 Å across the face, and the energies include that. No barrier to those moves was calculated, so the layer may block more than this shows."]}}]}, "SiOCH": "It wasn't calculated, since this layer isn't shown to stay at any of these temperatures, by any of the methods."}, "comparison": {"about": "These are calculated steps on ideal slabs, and no forecast of whether or where a film grows, even where the methods agree. A rule that we built on such steps called 22 of 50 published cases of selective deposition rightly (44%), where always saying “no selectivity” gets 25. What follows comes from the same states as the rates above. The precursor's uptake is how often an empty site gains it for at least a second. Where the bound molecule stays that long, every collision is assumed to count, less any that a calculated saddle before that state turns back. Otherwise it's the collisions times the chance of its likeliest reaction that leaves its central atom there. It has a range where a product can fall back or carry that atom off, or where the whole molecule, if it ignored its neighbours, would fill most sites but leaves within a second, as the further step that uses that state up takes a second or no time. Where r²SCAN+rVV10 has a by-product leave within that second, its calculated exit is the further step, and gives no range. By our own criterion the inhibitor stays where a lone molecule takes the layer's form within 100 s at 100 Pa, and then can't return to the gas within a second. A form that loses an H to a metal, or an acidic one to a bare metallic nitride's N or a metal's adsorbed O (whose hop to the metal is assumed), stays instead unless it's over 0.2 eV uphill in free energy, with that H adsorbed or gone as H₂ at 0.1 Pa, and always where we lack the H's energy. The layer is then taken to be complete, unless heat removes one of its molecules, or takes one over the top of a scission on a metal (other than a β hydrogen's), within a second, which may only thin it, and the precursor then has no rate. Nor has it where a form that wouldn't last crosses such a top, or loses one of two fragments other than H, sooner than it returns to the gas. Otherwise, where no form stays the surface is taken to be clean, though a few molecules may still break there, and where only another form does, whose layer wasn't calculated, the precursor has no rate. A layer is full by our own cut-off on what a further molecule gains, and a missing molecule's site is as it was before the inhibitor came. Further bonds, cross-links and reactions of a molecule's leftover ligands are left out, and only a few sorts of loss were searched. A form that has given off a by-product is assumed not to return, though on a hydroxylated oxide it might, by taking a neighbouring OH's proton.", "the_inhibitor's_fate": {"Ru(0001)": {"note": "These leave out a possible way of decomposing, which wasn't searched.", "r²SCAN+rVV10": ["stays but loses a further H", "thins or decomposes", "thins or decomposes"], "rev-vdW-DF2": ["thins or decomposes", "thins or decomposes", "thins or decomposes"], "optB88-vdW": ["thins or decomposes", "thins or decomposes", "thins or decomposes"]}, "SiOCH": {"r²SCAN+rVV10": ["reacts too slowly to stay", "reacts too slowly to stay", "reacts too slowly to stay"], "rev-vdW-DF2": ["reacts too slowly to stay", "reacts too slowly to stay", "reacts too slowly to stay"], "optB88-vdW": ["reacts too slowly to stay", "reacts too slowly to stay", "reacts too slowly to stay"], "HSE06-D3(BJ)": ["reacts too slowly to stay", "reacts too slowly to stay", "reacts too slowly to stay"], "ωB97M-V": ["reacts too slowly to stay", "reacts too slowly to stay", "reacts too slowly to stay"]}}, "log10_of_the_precursor's_uptake_on_Ru(0001)_over_that_on_SiOCH": {"without the inhibitor": {"r²SCAN+rVV10": [11.0, 10.3, "8.9 to 11.4"], "rev-vdW-DF2": [11.2, "9.9 to 11.8", "9.0 to 12.7"], "optB88-vdW": [8.2, "7.5 to 8.8", "7.0 to 10.2"], "spread": [3.0, 3.0, 2.5]}}, "at_250_C": {"without the inhibitor": "By r²SCAN+rVV10, on Ru(0001) the precursor binds by 4.2 eV and stays, and is assumed to be taken up at every collision, which is an upper limit, as any barrier on its way in is left out. On Ru(0001) its bound state already has a bond far longer than in the gas, and so is partly reacted. On SiOCH the precursor is taken up by reacting (O–H* + Ru(tmm)(CO)₃ → O–Ru(CO)₃(tmm·H)*), at about 10^-6 s⁻¹. On SiOCH that reaction may have an easier way than the one that is given, so the rate may be too low. Its calculated uptake is at least tenfold faster on Ru(0001) by all 3 methods."}}, "run_times": {"about": "Measured hours of all the calculations that this pair draws on, most of which other records share. A card is a GPU.", "programs": ["dft", "dft", "PET-MAD-S 1.6.0", "dft-python", "simple-dftd3 1.7"], "r²SCAN+rVV10": {"core_hours": 2267.62}, "rev-vdW-DF2": {"core_hours": 234.89}, "optB88-vdW": {"core_hours": 268.1}, "HSE06-D3(BJ)": {"core_hours": 2.09, "card_hours": 0.1}, "ωB97M-V": {"core_hours": 4.96, "card_hours": 0.19}, "searches, and other runs": {"core_hours": 473.82, "card_hours": 0.23}}}